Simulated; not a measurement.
{"formula": "TlInSn2Br6", "space_group": "R3", "property": "effective masses", "method": {"name": "r²SCAN+rVV10 without spin–orbit coupling or phonons, as the bare bands' conductivity masses, averaged over each edge's carriers at 300 K", "program": "The DFT code and BoltzTraP2 26.3.1", "known_error": "Without spin–orbit coupling, masses in compounds of Tl, Pb, Bi, Po or At can be far off, and in our tests on two lead chalcogenides were about four times the measured ones or more."}, "notes": ["A carrier's mass is the harmonic mean over directions.", "The distance to the next band is the least at one k-point, among the states within 0.1 eV of the edge.", "Spin–orbit coupling on its heavy atoms can change the masses markedly.", "Coordinates of k are in the reciprocal axes of the conventional cell.", "The remaining notes are on the crystal's structure and ground state.", "Without spin–orbit coupling, the gap in r²SCAN+rVV10 of a halide of Tl or Pb is typically about 10% too narrow.", "With spin–orbit coupling a gap in r²SCAN+rVV10 is usually too narrow, so it needn't be nearer the real one than the gap without."], "caution": "Some of these results are doubtful; see the notes after them.", "values": {"electron_mass_mₑ": 0.86, "electron_masses_by_direction_mₑ": {"in the ab plane": 0.83, "along c": 0.94}, "electron_density_of_states_mass_mₑ": 3.2, "effective_density_of_conduction_states_at_300_K_per_cm3": 1.4e+20, "conduction_bottom_at": "near k = (0.04, 0.59, 0.56)", "distance_to_the_next_conduction_band_eV": 0.03, "hole_mass_mₑ": 2.4, "hole_masses_by_direction_mₑ": {"in the ab plane": 1.7, "along c": 8.9}, "hole_density_of_states_mass_mₑ": 3.3, "effective_density_of_valence_states_at_300_K_per_cm3": 1.5e+20, "valence_top_at": "Γ", "distance_to_the_next_valence_band_eV": 0.21}, "structure": {"cell": {"a": 8.492, "c": 16.383}, "sites": [["Tl", "3a", 0, 0, 0], ["In", "3a", 0, 0, 0.497], ["Sn", "3a", 0, 0, 0.2474], ["Sn", "3a", 0, 0, 0.7446], ["Br", "9b", 0.0588, 0.4216, 0.5123], ["Br", "9b", 0.0673, 0.6476, 0.0179]], "relaxed_in": "r²SCAN+rVV10", "starting_structure": "a calculated one from the Alexandria database"}, "ground_state": {"method": "r²SCAN+rVV10", "program": "dft", "energy_above_hull_meV_per_atom": 51, "magnetic_order": "none"}, "notes_on_the_results": {"notes": ["With spin–orbit coupling the valence top is at a point near k = (0, 0, 0.19), so the holes' masses may differ from these.", "The remaining notes are on the crystal's structure and ground state.", "The crystal's relaxation moved far from the starting structure."]}, "run_times": {"this_property": ["r²SCAN+rVV10 single point with band energies, 2 runs (10 atoms, 3×3×3 k-mesh): 5 s (bands at 1 k-point) and 16 s (bands at 30 k-points) on 4 vCPUs (AMD EPYC).", "r²SCAN+rVV10 single point with band energies, 5 runs (10 atoms, 3×3×3 k-mesh): from 16 s (bands at 267 k-points) to 49 s (bands at 320 k-points) on 16 vCPUs (Intel Xeon), summing to 2.6 min.", "BoltzTraP2, band interpolation and Boltzmann transport (10 atoms, 5 bands, 757 irreducible k-points): 16 s on 4 vCPUs (AMD EPYC).", "Together these used 44 vCPU-minutes."]}}